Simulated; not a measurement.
{"series": "Loss of a proton from Mn(II) with 1 × L-tartrate, at a net charge of q", "what_changes": "the net charge q, by protons", "about": "These values are gathered from the members' own records, and the series may have further members that aren't given here. A pair of members is compared in the methods that have both. The methods disagree on it if two put it in opposite orders, each by more than any stated margin, and it's otherwise too close to tell if one is within that margin. Signs are counted likewise. A percentage is null where the mean size is within the margin. Agreement between methods doesn't show that they're right.", "quantities": [{"quantity": "pKa, with 12 outer waters", "methods_and_checks": ["Single points in def2-TZVPD and SMD water, with any CCSD(T) in a local approximation (DLPNO) and near its basis limit, on B3LYP-D4's structures and vibrations of the lowest forms that a learned potential proposed, at 25 °C. Any CCSD(T) has ωB97M-V's outer waters. All methods share their arrangements, which scatter by about 6 kJ/mol a solute, so small differences between members may be chance. Against 183 pKa values of complexes and oxoacids that were measured, or follow from measured constants, ωB97M-V's values with 12 outer waters were 1.6 powers of ten off on average (26% of their mean size), with a mean error of −0.3. The other methods' average misses were: PBE0-D3(BJ) 2.2, r²SCAN-D4 2.6, CCSD(T) 2.1 (on 81). Between like-charged cases that differ only in the ion or the ligand, the 1548 changes were off by 55% of their measured mean size, and 90% of the 1221 of a power of ten or more had the right sign. Within one oxidation state, the 563 changes were off by 80% of their measured mean size, and 85% of the 362 of a power of ten or more had the right sign. The check of ωB97M-V, whose marks were 2 powers of ten, 50% and 85%, was missed. "], "members": [{"member": "q = +1", "note": "[Mn(C₄H₅O₆)(H₂O)₄]⁺ ⇌ [Mn(C₄H₄O₆)(H₂O)₃] + H₂O + H⁺.", "ωB97M-V": 5.6, "PBE0-D3(BJ)": 4.1, "r²SCAN-D4": 3.9}, {"member": "q = 0", "note": "[Mn(C₄H₄O₆)(H₂O)₃] ⇌ [Mn(C₄H₃O₆)(H₂O)₃]⁻ + H⁺.", "ωB97M-V": 7.6, "PBE0-D3(BJ)": 5.9, "r²SCAN-D4": 5.4}], "agreement": {"margin": 0.5, "all methods": {"on_each_member's_sign": {"agree": 2, "disagree": 0}, "on_each_pair's_order": {"agree": 1, "disagree": 0}}, "PBE0-D3(BJ) against ωB97M-V": {"on_each_member's_sign": {"agree": 2, "disagree": 0}, "on_each_pair's_order": {"agree": 1, "disagree": 0}, "mean_difference": -1.6, "mean_absolute_difference_as_percent_of_the_mean_size": 24.2, "mean_absolute_difference_in_changes_between_members_as_percent_of_their_mean_size": 10.0}, "r²SCAN-D4 against ωB97M-V": {"on_each_member's_sign": {"agree": 2, "disagree": 0}, "on_each_pair's_order": {"agree": 1, "disagree": 0}, "mean_difference": -1.95, "mean_absolute_difference_as_percent_of_the_mean_size": 29.5, "mean_absolute_difference_in_changes_between_members_as_percent_of_their_mean_size": 25.0}}}, {"quantity": "pKa, with no outer waters", "methods_and_checks": ["Single points in def2-TZVPD and SMD water, with any CCSD(T) in a local approximation (DLPNO) and near its basis limit, on B3LYP-D4's structures and vibrations of the lowest forms that a learned potential proposed, at 25 °C. Each species' form was chosen by ωB97M-V, allowing for outer waters, and so needn't be its lowest without them, or in another method. Against 184 pKa values of complexes and oxoacids that were measured, or follow from measured constants, ωB97M-V's values with no outer waters were 3.7 powers of ten off on average (61% of their mean size), with a mean error of −1.6. The other methods' average misses were: PBE0-D3(BJ) 3.7, r²SCAN-D4 3.6, LC-ωPBE-D3(BJ) 3.8, CCSD(T) 4.3 (on 98). Between like-charged cases that differ only in the ion or the ligand, the 1583 changes were off by 91% of their measured mean size, and 87% of the 1256 of a power of ten or more had the right sign. Within one oxidation state, the 564 changes were off by 118% of their measured mean size, and 85% of the 363 of a power of ten or more had the right sign. The check of ωB97M-V, whose marks were 2 powers of ten, 50% and 85%, was missed. "], "members": [{"member": "q = +1", "note": "[Mn(C₄H₅O₆)(H₂O)₄]⁺ ⇌ [Mn(C₄H₄O₆)(H₂O)₃] + H₂O + H⁺.", "ωB97M-V": -1.1, "PBE0-D3(BJ)": 1.3, "r²SCAN-D4": 0.1, "LC-ωPBE-D3(BJ)": 1.1}, {"member": "q = 0", "note": "[Mn(C₄H₄O₆)(H₂O)₃] ⇌ [Mn(C₄H₃O₆)(H₂O)₃]⁻ + H⁺.", "ωB97M-V": 11.0, "PBE0-D3(BJ)": 13.8, "r²SCAN-D4": 12.0, "LC-ωPBE-D3(BJ)": 14.0}], "agreement": {"margin": 0.5, "all methods": {"on_each_member's_sign": {"agree": 1, "disagree": 1}, "on_each_pair's_order": {"agree": 1, "disagree": 0}}, "PBE0-D3(BJ) against ωB97M-V": {"on_each_member's_sign": {"agree": 1, "disagree": 1}, "on_each_pair's_order": {"agree": 1, "disagree": 0}, "mean_difference": 2.6, "mean_absolute_difference_as_percent_of_the_mean_size": 43.0, "mean_absolute_difference_in_changes_between_members_as_percent_of_their_mean_size": 3.3}, "r²SCAN-D4 against ωB97M-V": {"on_each_member's_sign": {"agree": 1, "disagree": 0, "too_close_to_tell": 1}, "on_each_pair's_order": {"agree": 1, "disagree": 0}, "mean_difference": 1.1, "mean_absolute_difference_as_percent_of_the_mean_size": 18.2, "mean_absolute_difference_in_changes_between_members_as_percent_of_their_mean_size": 1.7}, "LC-ωPBE-D3(BJ) against ωB97M-V": {"on_each_member's_sign": {"agree": 1, "disagree": 1}, "on_each_pair's_order": {"agree": 1, "disagree": 0}, "mean_difference": 2.6, "mean_absolute_difference_as_percent_of_the_mean_size": 43.0, "mean_absolute_difference_in_changes_between_members_as_percent_of_their_mean_size": 6.6}}}]}